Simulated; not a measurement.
{"formula": "RbNpI4", "space_group": "P-1", "property": "magnetic ground state among collinear orders", "method": {"name": "r²SCAN+rVV10", "program": "dft", "known_error": "On compounds of Ce, Yb and the actinides in our tests, it told rightly whether a magnet has a net moment or is an antiferromagnet in 29 of 41, and gave moments to 30 of 43 that have no magnetic order."}, "notes": ["The moments are spins alone, and a site's is that within a sphere whose radius is about 0.4 of its atom's shortest bond.", "The values with spin–orbit coupling rest on a further run, with no atom moved and the spins started along c. All the others leave it out. A small change in an actinide's spin doesn't show that the coupling matters little.", "A partly filled 5f shell has several states in r²SCAN, and a calculation can end in one that is up to 0.1 eV per atom above the lowest, with another gap and another ranking of the magnetic orders.", "The moments on neptunium are the spins alone, without the orbital moment, which opposes the spin and is usually as large or larger. The real moments on neptunium, and their order, may be quite different, or they may vanish.", "r²SCAN puts the filled 5f levels of neptunium too high and the empty ones too low, so the real gap may be much wider than r²SCAN's, as it was by 1.5 to 2 eV in our tests of three dioxides.", "With spin–orbit coupling a gap in r²SCAN+rVV10 is usually too narrow, so it needn't be nearer the real one than the gap without."], "caution": "Some of these results are doubtful; see the notes after them.", "structure": {"cell": {"a": 4.683, "b": 8.33, "c": 8.59, "alpha": 106.4, "beta": 105.84, "gamma": 105.51}, "sites": [["Rb", "1a", 0, 0, 0], ["Np", "1g", 0, 0.5, 0.5], ["I", "2i", 0.2861, 0.9109, 0.656], ["I", "2i", 0.3735, 0.5067, 0.2412]], "relaxed_in": "r²SCAN+rVV10", "starting_structure": "a calculated one from the Alexandria database"}, "values": {"magnetic_order": "ferromagnetic", "kind_of_order_is_decided_in_this_method": false, "net_moment_μB_per_formula_unit": 4.0, "magnetisation_T": 0.16, "site_moments_μB": {"Np": 3.83}, "with_spin_orbit": {"sizes_of_spin_moments_μB": {"Np": 3.7}, "net_spin_moment_μB_per_formula_unit": 3.89}, "without_it_on_the_same_k_points": {"sizes_of_spin_moments_μB": {"Np": 3.83}, "net_spin_moment_μB_per_formula_unit": 4.0}, "list_of_orders": [{"order": "spins opposed in none of the Np–Np pairs at 4.68 Å, all at 8.33 Å and all at 8.59 Å", "energy_meV_per_magnetic_atom": -0.2}, {"order": "spins opposed in none of the Np–Np pairs at 4.68 Å, all at 8.33 Å and none at 8.59 Å", "energy_meV_per_magnetic_atom": -0.2}, {"order": "spins opposed in none of the Np–Np pairs at 4.68 Å, none at 8.33 Å and all at 8.59 Å", "energy_meV_per_magnetic_atom": -0.1}, {"order": "parallel spins", "energy_meV_per_magnetic_atom": 0}, {"order": "spins opposed in all of the Np–Np pairs at 4.68 Å, none at 8.33 Å and all at 8.59 Å", "energy_meV_per_magnetic_atom": 1.9}]}, "ground_state": {"method": "r²SCAN+rVV10", "program": "dft", "energy_above_hull_meV_per_atom": 87}, "notes_on_the_results": {"notes": ["By their coarse meshes of k-points, the list's energies can be several meV off.", "The magnetic order is undecided, since the lowest states are too close to rank with confidence. One of them has opposed spins and no net moment, and the values are for another.", "This is the lowest state found from 16 collinear starts. The list's distances and energies, per Np, are from rougher runs with fewer k-points, on the structure relaxed from parallel spins. With the full k-points, and relaxed only where that promised a gain, the best other state lies within 0.1 meV per Np of it. The gap depends on the order: in r²SCAN+rVV10 and on the same k-points, another state, with opposed spins and no net moment, has a gap that is 0.05 eV wider. In the rougher runs, an opposed order at +2.4 meV per Np has a gap in r²SCAN+rVV10 that is 0.18 eV wider than parallel spins'. The list leaves out further states, from +0.2 up."]}}